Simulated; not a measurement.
{"formula": "CsPbAlTe3", "space_group": "Cmcm", "property": "Bader charges", "method": {"name": "r²SCAN+rVV10, with Bader's analysis of the density", "program": "our DFT code", "known_error": "In our tests on over 100 crystals, our DFT code's and VASP's mean charges of an element differed by 0.01 e in the median, and by about 0.3 e at most, in perchlorates, where our DFT code's match a calculation with all the electrons."}, "notes": ["A Bader charge is not an oxidation state: in a salt it's usually smaller, and in an alloy it also counts how the atoms share the space.", "Our own script averages the atoms' charges, and gives any maximum of the density on a bond between two like atoms of a non-metal or metalloid to those atoms.", "The values leave out spin–orbit coupling.", "The remaining notes are on the crystal's structure and ground state.", "Without spin–orbit coupling, the gap in r²SCAN+rVV10 of a compound of Pb, Bi or Po can be far wider than the real one, as it is in PbTe and Bi₂Te₃.", "With spin–orbit coupling a gap in r²SCAN+rVV10 is usually too narrow, so it needn't be nearer the real one than the gap without."], "values": {"mean_charges_e": {"Cs": 0.78, "Pb": 0.78, "Al": 1.92, "Te": -1.16}, "mean_basin_volumes_Å3": {"Cs": 40.7, "Pb": 26.6, "Al": 9.2, "Te": 51.1}}, "structure": {"cell": {"a": 4.449, "b": 16.846, "c": 12.269}, "sites": [["Cs", "4c", 0, 0.2655, 0.25], ["Pb", "4a", 0, 0, 0], ["Al", "4c", 0, 0.5507, 0.25], ["Te", "4c", 0, 0.9522, 0.25], ["Te", "8f", 0, 0.3697, 0.5696]], "relaxed_in": "r²SCAN+rVV10", "starting_structure": "a calculated one from the Open Quantum Materials Database"}, "ground_state": {"method": "r²SCAN+rVV10", "program": "our DFT code", "energy_above_hull_meV_per_atom": 36, "magnetic_order": "none"}, "run_times": {"this_property": ["Our DFT code, r²SCAN+rVV10 single point with Bader charges (12 atoms, 96 k-points): 50 s on 4 vCPUs (Intel Xeon)."]}}